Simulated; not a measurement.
{"formula": "HfNI", "space_group": "Pmmn", "property": "refractive index and optical absorption", "method": {"name": "r²SCAN+rVV10 by independent particles, moved to HSE06's gap, without excitons, local fields, phonons or spin–orbit coupling", "program": "dft", "known_error": "In our tests on 54 crystals with direct gaps over 1.2 eV, it missed the refractive index measured below the gap by 3% on average, while Abbe numbers were about a quarter too high, and absorption near the edge was often only half the measured."}, "notes": ["Local fields would lower the index and the absorption most for light polarised perpendicular to its layers. In our tests on four layered semiconductors, that index less the one within the layers was 0.2 to 0.6 too high, so a large birefringence may be half the real one, and a small one many times too small or of the wrong sign. If p, d or f levels of I form a band edge, spin–orbit coupling mixes them, which can brighten a weak or forbidden transition, though not one that parity forbids, and can shrink the spread between polarisations.", "The onsets share the error of HSE06's gap. In our tests on 150 semiconductors to which it gave 1 to 4 eV, HSE06 missed the measured gap by 0.3 eV on average, and was up to about 1 eV too narrow in ionic ones.", "The remaining notes are on the crystal's structure and ground state.", "The gap in r²SCAN+rVV10 is typically 20 to 30% too narrow, by our tests."], "caution": "Some of these results are doubtful; see the notes after them.", "structure": {"origin_choice": 2, "cell": {"a": 3.699, "b": 4.093, "c": 9.407}, "sites": [["Hf", "2a", 0.25, 0.25, 0.0886], ["N", "2b", 0.25, 0.75, 0.0273], ["I", "2b", 0.25, 0.75, 0.6688]], "relaxed_in": "r²SCAN+rVV10", "starting_structure": "a calculated one from the Open Quantum Materials Database"}, "values": {"refractive_index_at_long_wavelengths": 2.39, "electronic_permittivity": 5.71, "refractive_index_at_589_nm": 2.52, "refractive_index_at_589_nm_by_polarisation": {"along a": 2.72, "along b": 2.44, "along c": 2.37}, "birefringence_at_long_wavelengths": 0.269, "birefringence_at_589_nm": 0.344, "abbe_number": null, "onset_of_direct_absorption_at_1_per_μm_eV": 2.84, "onset_above_band_gap_eV": 0.22, "onset_of_direct_absorption_at_10_per_μm_eV": 4.24, "direct_absorption_at_589_nm_per_μm": 0, "efficiency_of_an_ideal_solar_cell_0.5_μm_thick_by_direct_absorption_percent": 7.4}, "ground_state": {"method": "r²SCAN+rVV10", "program": "dft", "energy_above_hull_meV_per_atom": 0, "magnetic_order": "none"}, "notes_on_the_results": {"notes": ["Every transition is moved up by 0.56 eV, which makes the least direct gap 2.62 eV, as in HSE06. That is also its band gap.", "The transition across r²SCAN+rVV10's least direct gap, at Γ, is weak: its Kane energy 2|p|²/m is 0.70 eV, as a mean over polarisations (0.00 along a, 2.1 along b and 0.00 along c). The first transition at that point whose mean Kane energy is 1 eV or more lies 0.25 eV higher.", "Some polarisation reaches 1 per μm at 2.65 eV, and at 4.14 eV all of them do, a spread of 1.49 eV. By axis, it is first reached at 2.87 eV along a, 2.65 eV along b and 4.14 eV along c.", "Up to 10 eV, the mean ε₂, smoothed by 0.1 eV, has peaks of 9.5 at 5.4 eV and 6.9 at 8.2 eV.", "The mean index rises by 0.1171 from 656 to 486 nm, for an Abbe number of 12.9, which doesn't count, since the crystal absorbs at or near those wavelengths.", "Sunlight (AM1.5G) offers 4.8 mA/cm² above the band gap of 2.62 eV, of which a film 500 nm thick on a mirror, with no reflection at its front, absorbs 3.5. With only the radiative loss of a perfect absorber with that gap, a film's efficiency would be 7.4%.", "Spin–orbit coupling, which is left out, narrows the least direct gap by 0.11 eV, and may move the onsets by as much.", "The remaining notes are on the crystal's structure and ground state.", "Learned potentials relaxed some other structures of this formula and put them higher, and DFT didn't calculate them, so one may still be lower."]}, "run_times": {"this_property": ["HSE06 single point with band energies (6 atoms, 64 k-points, bands at 1 k-point): 20 s on 16 vCPUs (Intel Xeon).", "r²SCAN+rVV10 single point with independent-particle optics (6 atoms, 120 k-points, 85 bands, k·p interpolation between the k-points): 68 s on 4 vCPUs (Intel Xeon).", "r²SCAN+rVV10 single point with independent-particle optics (6 atoms, 120 k-points, 1 k-point for the optics, 21 empty bands): 23 s on 4 vCPUs (Intel Xeon).", "Together these used 11 vCPU-minutes."]}}